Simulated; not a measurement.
{"material": "amorphous SiO₂/largely crystalline HfO₂ with an oxide layer of 50% C and 50% Y", "family": "dipole layers between amorphous silica and largely crystalline hafnia", "design": {"dopant": "Y", "codopant": "C", "share": 50}, "added_cations_1e14_per_cm2": {"C": 3.63, "Y": 3.63}, "method": "Learned potentials made this structure. NEP89 quenched the two films, and PET-MAD relaxed them, and then, with every mass set to 25 u, melted the middle of the stack at 5000 K, held it at 3200 K for 4.5 ps, cooled it to 1400 K in 9 ps and then to 100 K, and relaxed it. r²SCAN at 500 eV (PAW, Γ point, dipole correction) then relaxed it for up to 12 steps, towards 0.12 eV/Å. Atoms tagged 0 stayed where the potentials put them, and those tagged 2 moved as one body. The undoped stacks' and crystalline oxides' values were calculated beforehand in the DFT code, with the same PAW files. A threshold shift is the vacuum step of a blank, which is the same stack with a layer of HfO₂, less this stack's. In trials with C alone, no chain of bonds joined the silica to the hafnia in 12 of 16 cells. The shift of such a cell is that of two separate faces with the oxide between them, and not of a bonded gate stack. About half of the carbon was free CO₂.", "check_against_measurements": "This method missed its check: for six elements, differences between mean shifts were 0.32 V off, where 0.25 was allowed and predicting no change gives 0.44. That supports a large change's direction, and not its size. The other quantities are unchecked. No measured shift was compared for C. Measured with Y alone, in other stacks: −0.14 V for 0.1 nm of its oxide, and −0.22 V for 0.7 nm (Zheng et al., IEEE Transactions on Electron Devices, 2022).", "limits": "There is no silicon channel, gate metal or fixed charge, and the layer was put at the interface by hand. The potentials have no explicit long-range electrostatics. PET-MAD's energies favour large dipoles more than r²SCAN's do, so it probably exaggerates differences between layers. The slab's free faces can set its gap. The melt's height is fixed by an assumed volume for each oxide, which the added thickness mostly repeats.", "note": "This is one small glass. Its step scatters from glass to glass by 0.6 to 1.2 V, depending on the layer, so only the mean of many is a prediction. A state's shares are as the DFT code divides it among the atoms, and another division would give other shares.", "zero_of_the_shifts": "The blank only adds HfO₂ to HfO₂, which should shift nothing, yet its vacuum step lies 0.26 ± 0.05 V from that of the stack with no layer, for an unknown cause. So the zero of these shifts is unsure by about that much, and those from the blank were mostly more negative than the measured ones.", "threshold_shift_of_all_cells_V": {"mean": -0.481, "standard_error": 0.088, "cells": 124, "mean_from_the_stack_with_no_layer": -0.215}, "r2SCAN": {"vacuum_step_hafnia_less_silica_eV": -0.761, "slab_gap_eV": 4.231, "highest_filled_state_shares": {"Si": 0.0, "O": 0.95, "Hf": 0.05, "Y": 0.0, "C": 0.0}, "lowest_empty_state_shares": {"Si": 0.0, "O": 0.4, "Hf": 0.59, "Y": 0.0, "C": 0.01}, "threshold_shift_V": -0.657, "largest_force_left_eV_per_angstrom": 0.071, "dopants": {"C": {"effective_coordination_number": 2.47, "oxygen_bond_angstrom": 1.221, "share_of_its_oxygens_on_Si": 0.0, "share_of_its_oxygens_on_Hf": 0.5}, "Y": {"effective_coordination_number": 4.82, "oxygen_bond_angstrom": 2.254, "share_of_its_oxygens_on_Si": 0.19, "share_of_its_oxygens_on_Hf": 0.67}}, "Si_O_Si_bridges": 46, "oxygens_on_one_Si": 4, "O_O_bonds": 0}, "structure_from_the_learned_potentials": {"cell_angstrom": [10.5, 10.5, 30.0], "elements": "Si O O Si Si Si Si O O Si Si O Si O O O O O O Si O O Si O O O O Si O Si O Si O O O O O O Si O O O Si O Si O Si Si O Si O Si Si O O Si O O O O O O O Si O Si O O O O O O O O O Hf Hf Hf O O O Hf O Hf O Hf O Hf Hf Hf O O O Hf O O Hf Hf O O Hf Hf O O O Hf O O Hf O O Hf O O O O O Hf Hf O O Hf O O Hf O O Hf Hf O O O O O O O O O O O Hf O O O Y O C O O O O C O Y C O O O O O Y C O O O Y", "tags": "0001100000110101011101100110010111110111010011111000110111100100101010101212122222122221221121121121212111221112112121221122122221112112112111221111111111111111111111", "positions_angstrom": [[0.76, 0.581, 6.035], [4.452, 4.374, 8.201], [8.65, 3.185, 6.924], [2.232, 2.282, 13.603], [9.961, 5.442, 10.382], [4.683, 7.5, 6.734], [5.706, 1.906, 6.127], [0.191, 9.733, 6.741], [2.17, 0.05, 5.382], [8.631, 1.666, 6.335], [6.152, 7.034, 10.697], [4.536, 7.211, 10.512], [9.533, 9.768, 7.884], [2.27, 10.239, 18.985], [4.379, 6.017, 6.121], [0.628, 4.849, 11.312], [1.183, 1.844, 6.96], [1.483, 1.532, 10.749], [8.647, 5.497, 11.298], [7.995, 1.717, 12.021], [5.341, 3.475, 5.863], [5.634, 10.175, 9.624], [7.423, 4.669, 11.944], [3.704, 10.429, 7.637], [3.813, 7.754, 8.09], [5.128, 0.064, 18.925], [10.314, 7.089, 10.135], [9.352, 4.511, 7.528], [2.787, 3.875, 6.224], [0.953, 5.043, 12.934], [4.206, 8.718, 5.744], [8.763, 3.677, 14.22], [10.352, 9.637, 9.291], [8.483, 2.173, 13.518], [4.449, 9.63, 12.074], [6.847, 0.56, 11.868], [7.197, 1.58, 5.584], [6.658, 8.436, 11.347], [3.213, 4.34, 9.296], [6.188, 5.659, 11.578], [8.646, 0.603, 7.577], [3.444, 3.685, 10.744], [1.56, 3.396, 7.171], [2.054, 3.38, 8.717], [3.283, 7.284, 9.516], [1.999, 3.849, 13.276], [0.536, 8.563, 10.288], [3.021, 2.106, 10.95], [2.155, 8.286, 10.144], [7.62, 7.162, 7.883], [9.89, 1.242, 5.342], [4.726, 0.668, 8.667], [5.821, 9.88, 11.269], [3.363, 1.798, 12.508], [8.622, 8.436, 7.88], [0.444, 0.782, 11.756], [7.013, 6.796, 9.339], [3.871, 1.41, 9.793], [2.68, 2.188, 15.127], [9.582, 4.357, 9.124], [0.354, 4.46, 6.892], [0.667, 9.564, 11.676], [4.675, 0.869, 5.407], [4.265, 4.461, 6.576], [9.402, 1.127, 11.384], [3.661, 10.243, 6.012], [2.605, 5.833, 9.398], [8.454, 5.859, 7.299], [1.565, 6.526, 13.189], [5.608, 1.663, 7.744], [7.425, 3.124, 11.36], [6.298, 7.531, 6.996], [2.349, 4.979, 20.724], [6.577, 1.521, 24.656], [7.303, 6.726, 18.879], [5.139, 1.52, 23.13], [2.586, 3.089, 16.949], [10.394, 5.015, 23.126], [6.251, 10.268, 22.844], [9.022, 5.014, 24.594], [3.725, 6.775, 22.651], [10.389, 1.519, 23.127], [10.152, 4.873, 20.926], [5.136, 8.521, 23.136], [3.723, 10.273, 22.648], [7.724, 10.268, 24.228], [8.983, 3.259, 22.643], [3.443, 6.748, 20.554], [7.727, 6.767, 24.229], [7.727, 3.264, 24.226], [1.39, 1.426, 17.25], [1.543, 4.776, 17.218], [3.765, 8.525, 24.608], [0.888, 4.978, 19.25], [7.624, 5.098, 20.809], [8.977, 6.769, 22.644], [3.618, 10.317, 20.552], [8.824, 10.338, 20.557], [1.325, 8.52, 24.655], [2.073, 6.734, 18.99], [2.474, 6.769, 24.233], [8.718, 3.29, 20.489], [6.26, 3.268, 22.835], [10.174, 1.56, 21.037], [6.324, 1.072, 17.349], [3.529, 3.174, 20.645], [1.01, 3.267, 22.835], [6.582, 5.016, 24.656], [0.967, 1.42, 19.328], [2.507, 9.495, 14.825], [4.623, 6.57, 18.906], [2.476, 3.267, 24.23], [7.444, 3.614, 18.796], [2.354, 8.507, 20.747], [1.003, 6.769, 22.842], [4.865, 8.539, 20.859], [1.001, 10.27, 22.842], [8.675, 6.889, 20.438], [2.472, 10.27, 24.232], [9.017, 8.519, 24.599], [10.079, 3.106, 18.9], [2.572, 10.06, 16.713], [3.767, 1.52, 24.605], [3.732, 3.266, 22.647], [6.243, 5.106, 19.266], [6.252, 6.77, 22.845], [1.33, 5.017, 24.656], [10.388, 8.52, 23.128], [5.143, 5.017, 23.132], [10.134, 6.731, 19.074], [2.224, 3.114, 19.042], [7.645, 8.762, 20.243], [8.973, 10.27, 22.642], [4.902, 4.851, 20.897], [4.818, 1.598, 21.006], [6.577, 8.518, 24.658], [2.334, 1.44, 20.864], [9.203, 9.572, 14.023], [1.324, 1.523, 24.657], [10.151, 10.272, 19.022], [0.901, 8.505, 19.287], [4.633, 7.412, 14.331], [3.771, 5.018, 24.6], [9.017, 1.514, 24.601], [8.33, 2.227, 17.483], [0.92, 1.291, 13.242], [9.065, 10.157, 15.004], [8.923, 0.217, 16.016], [6.538, 8.366, 15.243], [7.545, 4.578, 13.558], [4.522, 3.775, 17.973], [5.203, 0.796, 17.837], [3.972, 4.77, 16.084], [5.868, 8.391, 18.832], [5.589, 7.895, 14.791], [10.108, 4.501, 13.756], [7.882, 1.437, 19.956], [8.675, 3.405, 15.784], [5.976, 5.172, 17.026], [4.091, 1.145, 17.274], [2.852, 6.846, 16.99], [4.878, 4.588, 16.981], [4.065, 8.699, 17.154], [1.346, 8.521, 17.22], [10.116, 8.501, 20.997], [2.68, 8.588, 12.953]]}, "structure_after_r2SCAN": {"cell_angstrom": [10.5, 10.5, 30.0], "elements": "Si O O Si Si Si Si O O Si Si O Si O O O O O O Si O O Si O O O O Si O Si O Si O O O O O O Si O O O Si O Si O Si Si O Si O Si Si O O Si O O O O O O O Si O Si O O O O O O O O O Hf Hf Hf O O O Hf O Hf O Hf O Hf Hf Hf O O O Hf O O Hf Hf O O Hf Hf O O O Hf O O Hf O O Hf O O O O O Hf Hf O O Hf O O Hf O O Hf Hf O O O O O O O O O O O Hf O O O Y O C O O O O C O Y C O O O O O Y C O O O Y", "tags": "0001100000110101011101100110010111110111010011111000110111100100101010101212122222122221221121121121212111221112112121221122122221112112112111221111111111111111111111", "positions_angstrom": [[0.76, 0.581, 6.035], [4.452, 4.374, 8.201], [8.65, 3.185, 6.924], [2.194, 2.147, 13.507], [9.959, 5.41, 10.39], [4.683, 7.5, 6.734], [5.706, 1.906, 6.127], [0.191, 9.733, 6.741], [2.17, 0.05, 5.382], [8.631, 1.666, 6.335], [6.15, 6.995, 10.686], [4.527, 7.162, 10.507], [9.533, 9.768, 7.884], [2.172, 9.877, 18.757], [4.379, 6.017, 6.121], [0.624, 4.781, 11.295], [1.183, 1.844, 6.96], [1.443, 1.489, 10.657], [8.649, 5.476, 11.304], [7.982, 1.674, 11.927], [5.341, 3.475, 5.863], [5.621, 10.148, 9.591], [7.422, 4.619, 11.913], [3.704, 10.429, 7.637], [3.813, 7.754, 8.09], [5.067, -0.31, 18.685], [10.316, 7.053, 10.128], [9.352, 4.511, 7.528], [2.787, 3.875, 6.224], [0.937, 4.932, 12.924], [4.206, 8.718, 5.744], [8.742, 3.568, 14.17], [10.366, 9.612, 9.267], [8.479, 2.091, 13.42], [4.444, 9.573, 12.015], [6.826, 0.528, 11.808], [7.197, 1.58, 5.584], [6.657, 8.4, 11.316], [3.215, 4.332, 9.297], [6.189, 5.617, 11.552], [8.646, 0.603, 7.577], [3.418, 3.666, 10.742], [1.56, 3.396, 7.171], [2.054, 3.38, 8.717], [3.284, 7.259, 9.502], [1.971, 3.728, 13.261], [0.525, 8.527, 10.266], [2.97, 2.081, 10.887], [2.15, 8.25, 10.134], [7.62, 7.162, 7.883], [9.89, 1.242, 5.342], [4.726, 0.668, 8.667], [5.815, 9.841, 11.232], [3.319, 1.696, 12.412], [8.622, 8.436, 7.88], [0.405, 0.724, 11.662], [7.005, 6.767, 9.324], [3.862, 1.427, 9.75], [2.688, 1.92, 14.984], [9.582, 4.357, 9.124], [0.354, 4.46, 6.892], [0.636, 9.517, 11.627], [4.675, 0.869, 5.407], [4.265, 4.461, 6.576], [9.369, 1.065, 11.264], [3.661, 10.243, 6.012], [2.593, 5.818, 9.378], [8.454, 5.859, 7.299], [1.567, 6.399, 13.191], [5.608, 1.663, 7.744], [7.433, 3.094, 11.279], [6.298, 7.531, 6.996], [2.233, 4.627, 20.481], [6.452, 1.146, 24.397], [7.2, 6.36, 18.622], [5.014, 1.145, 22.871], [2.52, 2.78, 16.772], [10.27, 4.64, 22.867], [6.126, 9.894, 22.584], [8.897, 4.639, 24.335], [3.6, 6.4, 22.392], [10.264, 1.144, 22.868], [10.03, 4.509, 20.668], [5.012, 8.146, 22.877], [3.598, 9.898, 22.389], [7.6, 9.893, 23.969], [8.859, 2.885, 22.384], [3.334, 6.396, 20.294], [7.602, 6.392, 23.969], [7.603, 2.89, 23.967], [1.311, 1.087, 17.027], [1.455, 4.446, 16.991], [3.641, 8.15, 24.349], [0.781, 4.627, 19.009], [7.501, 4.742, 20.565], [8.852, 6.395, 22.385], [3.524, 9.955, 20.301], [8.718, 9.967, 20.292], [1.2, 8.145, 24.396], [1.96, 6.384, 18.742], [2.35, 6.395, 23.974], [8.605, 2.934, 20.238], [6.135, 2.893, 22.576], [10.056, 1.193, 20.783], [6.23, 0.72, 17.092], [3.425, 2.813, 20.396], [0.886, 2.892, 22.576], [6.458, 4.641, 24.397], [0.859, 1.061, 19.095], [2.424, 9.328, 14.622], [4.509, 6.21, 18.635], [2.351, 2.892, 23.97], [7.317, 3.253, 18.568], [2.233, 8.141, 20.507], [0.879, 6.394, 22.583], [4.75, 8.163, 20.592], [0.877, 9.896, 22.583], [8.561, 6.527, 20.176], [2.347, 9.896, 23.973], [8.893, 8.145, 24.34], [9.971, 2.747, 18.656], [2.476, 9.758, 16.532], [3.642, 1.145, 24.345], [3.608, 2.891, 22.388], [6.131, 4.751, 19.015], [6.127, 6.396, 22.586], [1.206, 4.642, 24.396], [10.264, 8.145, 22.869], [5.018, 4.642, 22.872], [10.02, 6.37, 18.816], [2.104, 2.769, 18.825], [7.538, 8.405, 19.961], [8.849, 9.895, 22.382], [4.786, 4.486, 20.643], [4.71, 1.235, 20.741], [6.453, 8.144, 24.399], [2.227, 1.076, 20.62], [9.151, 9.369, 13.783], [1.2, 1.148, 24.398], [10.059, 9.906, 18.768], [0.795, 8.143, 19.041], [4.587, 7.237, 14.112], [3.646, 4.644, 24.341], [8.892, 1.139, 24.342], [8.228, 1.879, 17.276], [0.846, 1.231, 13.146], [9.026, 9.92, 14.786], [8.893, -0.053, 15.819], [6.486, 8.112, 15.125], [7.529, 4.485, 13.519], [4.455, 3.473, 17.74], [5.125, 0.446, 17.617], [3.876, 4.474, 15.859], [5.771, 8.022, 18.551], [5.533, 7.69, 14.631], [10.083, 4.406, 13.72], [7.813, 1.065, 19.626], [8.647, 3.232, 15.712], [5.906, 4.846, 16.752], [3.998, 0.83, 17.111], [2.751, 6.512, 16.745], [4.8, 4.283, 16.731], [3.978, 8.361, 16.901], [1.267, 8.189, 16.973], [9.998, 8.134, 20.737], [2.706, 8.426, 12.822]]}, "run_times": ["melt and quench of 2 cells with the learned potential PET-MAD, 64 runs (166 atoms): 2,106 to 6,745 s each on 4 vCPUs (AMD EPYC, Intel Xeon).", "r²SCAN relaxation, 125 runs (166 atoms): 161 to 999 s each on 16 vCPUs (AMD EPYC, Intel Xeon).", "HSE06 single point, 4 runs (166 atoms): 435 to 1,223 s each on 16 vCPUs (AMD EPYC, Intel Xeon)."]}